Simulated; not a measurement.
{"formula": "C14H8Br2F2O2", "space_group": "P2_1/c", "property": "spin–orbit splittings at the band edges", "method": {"name": "r²SCAN with spin–orbit coupling", "program": "dft", "known_error": "In our tests on 11 semiconductors with no atom heavier than tellurium, r²SCAN's split-off energies were typically 5% under the measured ones (in Carrier and Wei, arXiv:cond-mat/0403409), while its gaps are usually too narrow, and its spin splittings have had only one test against measurement (Sakano et al., arXiv:1205.3005)."}, "notes": ["The bands, and so the gap, were made self-consistent with spin–orbit coupling, with no atom moved.", "The crystal has an inversion, which with time reversal keeps every level twofold, so no band's spins are split.", "Coordinates of k are in the reciprocal axes of the conventional cell.", "The remaining notes are on the crystal's structure and ground state.", "In a crystal of molecules, the gap in r²SCAN+rVV10 was typically 35 to 45% narrower than by G₀W₀ in our tests."], "values": {"r²SCAN_gap_without_the_coupling_eV": 4.0, "r²SCAN_gap_with_the_coupling_eV": 4.0, "valence_top_at": "near k = (0.5, 0.46, 0)", "conduction_bottom_at": "near k = (0.5, 0.46, 0)", "valence_spin_splitting_meV": 0, "valence_spin_splitting_coefficient_α_eV_Å": 0, "conduction_spin_splitting_meV": 0, "conduction_spin_splitting_coefficient_α_eV_Å": 0}, "structure": {"cell": {"a": 3.956, "b": 5.605, "c": 28.905, "beta": 92.19}, "sites": [["C", "4e", -0.0046, 0.1611, 0.0922], ["C", "4e", 0.0522, 0.5973, 0.3622], ["C", "4e", 0.0685, 0.246, 0.1731], ["C", "4e", 0.0982, 0.5573, 0.4856], ["C", "4e", 0.1593, 0.1298, 0.5808], ["C", "4e", 0.2333, 0.0445, 0.6618], ["C", "4e", 0.2799, 0.5197, 0.1161], ["H", "4e", 0.0334, 0.1979, 0.2088], ["H", "4e", 0.1817, 0.0669, 0.8542], ["H", "4e", 0.1962, 0.0817, 0.5451], ["H", "4e", 0.4093, 0.6831, 0.1075], ["O", "4e", 0.132, -0.0007, 0.9412], ["Br", "4e", 0.4011, 0.6574, 0.2103], ["F", "4e", 0.297, 0.7363, 0.5015]], "relaxed_in": "r²SCAN+rVV10", "starting_structure": "a measured one from the Crystallography Open Database"}, "ground_state": {"method": "r²SCAN+rVV10", "program": "dft", "energy_above_hull_meV_per_atom": 342, "magnetic_order": "none"}, "notes_on_the_results": {"notes": ["Without the coupling, neither edge is a threefold level that lies clear of the other bands, so no split-off energy is given."]}, "run_times": {"this_property": ["r²SCAN single point, 2 runs (56 atoms): 11 s (20 k-points) and 14 s (60 k-points) on 16 vCPUs (Intel Xeon).", "r²SCAN single point with band energies, 4 runs (56 atoms, 20 k-points): from 13 s (bands at 10 k-points) to 23 s (bands at 51 k-points) on 16 vCPUs, summing to 70 s.", "r²SCAN+SOC single point with band energies (56 atoms, 20 k-points, with a search for the band edges over many further k-points): 37 s on 16 vCPUs (Intel Xeon).", "Together these used 35 vCPU-minutes."]}}